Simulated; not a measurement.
{"film": "amorphous In–Ga–Zn oxide (In:Ga:Zn = 1:1:2)", "defect": "one added H", "method": "Plane-wave PAW DFT in VASP 6.6.1, with the potentials In_d, Ga_d_GW, Zn, O and H, at 450 eV, in a periodic amorphous cell of about 72 metal atoms, made self-consistent at the one k-point (¼, ¼, ¼). Each run begins with a rough one in PBEsol, which in a charged cell gives a BRMIX warning, as it starts from neutral atoms. Every run is a single point at a structure that r²SCAN relaxed in our DFT code, in a cell that a learned potential had quenched. A defect's structure is a minimum from a search about one site. It needn't be the lowest there, nor its charge the stable one. The cell has one defect for about 100 O, and a uniform background cancels any charge. Its O are matched to the perfect film's by the least movement, which also names any vacant site, and a distance from the defect is from the nearest of that site and its H. r²SCAN and LAK are meta-GGAs, and HSE06 is a screened hybrid. A hyperfine coupling, as ESR or ENDOR sees it, is between the cell's one unpaired electron and a nucleus, with the atoms at rest, scalar relativity and no spin–orbit coupling. It has an isotropic (Fermi contact) part and a dipolar one, and its principal values include both. The core's polarisation is included for O, and left out for the metals. The nuclear g-factors are 5.586 for ¹H, −0.758 for ¹⁷O, 1.231 for ¹¹⁵In, 1.344 for ⁶⁹Ga and 0.350 for ⁶⁷Zn, from PySCF's table. An atom's spin is that within its own sphere, so the atoms' spins add up to less than one, and H's small sphere holds only about 37% of a neutral H atom's. The spread is the share of the atoms over which the spin lies, by the participation ratio of their spins' sizes. The pattern's standard deviation is that in field of all the ESR lines together, resolved splittings included, from the couplings of all the cell's In, Ga and H, taken as those isotopes, over all directions, at a g of 2 and in a much greater field. It isn't one line's width, and where one nucleus gives most of it, ESR may see separate lines. In, Ga and Zn count as bonded to O within 2.65, 2.35 and 2.5 Å, and to H within 2.45, 2.2 and 2.25, and H to O within 1.3.", "film's_making": "The film is modelled by 8 cubic, periodic and stoichiometric cells of 162 atoms, with no surface and no hydrogen of their own. A learned potential cooled each from a melt, at 30 K/ps from 1,900 to 700 K, at no pressure. Most compositions were cooled more slowly, but those like this one then tend to crystallise. r²SCAN relaxed the cells to zero pressure, though a cube keeps a shear stress of about 1 GPa, and aged them: it put a vacancy (neutral, and +2) or a proton at each O, or a hydride beside each metal atom, relaxed, undid that and relaxed again, and kept any form that was over 0.04 eV lower with no O–O or metal–metal bond. A wider search can still find lower ones. A sputtered or ALD film isn't made so, and its structure may differ.", "known_errors": "Such a form is almost never the stable one, and many sites have none. Of about 2,100, 99% lay over the mean of the two neighbouring charges in HSE06, and a neutral H atom by 1.7 to 3.2 eV. In eight small radicals in r²SCAN, each element's largest principal values were on average within 3% of those of PySCF with all electrons. In another, whose spin lies in a p orbital of O, r²SCAN's isotropic part there was 50% too large, and HSE06's 4%. At a Zn with spin in its d shell, the core's term that is left out can exceed the isotropic coupling. In six defects' cells in r²SCAN, four k-points moved the largest isotropic coupling by at most 3%, though in three the gap closed, so a larger cell, which wasn't tried, might not hold the electron so. LAK's and HSE06's values are at r²SCAN's structure, and would differ at their own. No second code has repeated a film.", "lab_check": "Against the largest principal values at ten nuclei, of interstitial Zn in ZnSe, H in CaF₂, muonium in MgO and the radicals ZnH, GaO and InO, HSE06's median miss was 5%, with eight within 30%, which passes our bars of 15% and three quarters. r²SCAN's was 5%, and LAK's 6%. But the only Ga and In among them, in GaO and InO, were 46 and 68% too small in HSE06, 30 and 44% in r²SCAN, and 10 and 12% in LAK. We found no measured coupling of a vacancy, or in a film.", "series": "Hyperfine couplings: added H atoms in amorphous In–Ga–Zn oxide (In:Ga:Zn = 1:1:2)", "cell": {"name": "cell 2, site 115", "atoms_with_no_defect": "In18 Ga18 Zn36 O90", "side_Å": 12.79, "film's_density_g/cm³": 5.67}, "charge": "0", "hydrogen_is": "H on metal", "about_this_form": ["This form is a minimum in r²SCAN, but not in HSE06. Relaxing it in HSE06 in our DFT code led to another structure, with a move of 1.9 Å and a formation energy about 2.3 eV lower, whose highest electron lies in the conduction band. All values here, HSE06's included, are at r²SCAN's structure."], "electrons": "one fewer than O²⁻, OH⁻, H⁻ and H₂ need, as with a neutral H atom or a hole on O", "spin's_spread": {"r²SCAN": 0.05, "LAK": 0.052, "HSE06": 0.038}, "atom_with_the_most_spin_in_its_sphere": {"r²SCAN": "H 162", "LAK": "H 162", "HSE06": "H 162"}, "nuclei,_which_are_any_H_and_the_atoms_with_the_most_spin_or_contact_density": [{"nucleus": "¹H of atom 162", "neighbours_(and_how_many_O_each_metal_has)": "Zn at 1.80 Å (3 O), Zn at 1.83 Å (4 O); nearest O at 2.32 and 2.42 Å", "spin_in_s,_p_and_d": {"r²SCAN": "0.200 0.001 0.000", "LAK": "0.197 0.000 0.000", "HSE06": "0.236 0.000 0.000"}, "isotropic_coupling_MHz": {"HSE06": 897}, "principal_values_MHz": {"HSE06": [894, 896, 900]}}, {"nucleus": "¹⁷O of atom 124", "neighbours_(and_how_many_O_each_metal_has)": "Ga at 1.94 Å (4 O), Zn at 1.94 Å (4 O), Zn at 2.03 Å (4 O)", "from_the_defect_Å": 2.32, "in_the_perfect_film": "Ga at 1.85 Å (4 O), Zn at 1.87 Å (4 O), Zn at 2.03 Å (4 O)", "moved_from_there_Å": 0.88, "spin_in_s,_p_and_d": {"r²SCAN": "0.004 0.136 0.000", "LAK": "0.005 0.142 0.000", "HSE06": "0.005 0.152 0.000"}, "isotropic_coupling_MHz": {"HSE06": -31.1}, "principal_values_MHz": {"HSE06": [-1.9, -2.3, -89.1]}}, {"nucleus": "¹⁷O of atom 112", "neighbours_(and_how_many_O_each_metal_has)": "Ga at 1.91 Å (4 O), Zn at 1.93 Å (3 O), Zn at 2.17 Å (4 O), In at 2.58 Å (6 O)", "from_the_defect_Å": 2.42, "in_the_perfect_film": "Ga at 1.89 Å (4 O), Zn at 1.97 Å (4 O), Zn at 2.15 Å (4 O), In at 2.49 Å (6 O)", "moved_from_there_Å": 0.12, "spin_in_s,_p_and_d": {"r²SCAN": "0.004 0.097 0.000", "LAK": "0.004 0.098 0.000", "HSE06": "0.005 0.104 0.000"}, "isotropic_coupling_MHz": {"HSE06": -34.9}, "principal_values_MHz": {"HSE06": [-14.8, -15.1, -74.8]}}, {"nucleus": "⁶⁷Zn of atom 44", "neighbours": "O at 1.91, 1.93 and 1.98 Å; H at 1.80 Å; nearest metal Zn at 2.67 Å", "from_the_defect_Å": 1.8, "in_the_perfect_film": "O at 1.94, 1.97, 2.00 and 2.03 Å; nearest metal Zn at 2.69 Å", "moved_from_there_Å": 0.21, "spin_in_s,_p_and_d": {"r²SCAN": "-0.009 0.016 0.052", "LAK": "-0.009 0.014 0.053", "HSE06": "-0.010 0.019 0.046"}, "isotropic_coupling_MHz": {"HSE06": -46.3}, "principal_values_MHz": {"HSE06": [-30.0, -49.0, -59.7]}}, {"nucleus": "⁶⁷Zn of atom 45", "neighbours": "O at 1.94, 1.96, 2.01 and 2.17 Å; H at 1.83 Å; nearest metal Zn at 2.67 Å", "from_the_defect_Å": 1.83, "in_the_perfect_film": "O at 1.87, 1.92, 1.99 and 2.15 Å; nearest metal Zn at 2.69 Å", "moved_from_there_Å": 0.15, "spin_in_s,_p_and_d": {"r²SCAN": "-0.012 -0.004 0.063", "LAK": "-0.012 -0.005 0.067", "HSE06": "-0.013 -0.003 0.054"}, "isotropic_coupling_MHz": {"HSE06": -57.5}, "principal_values_MHz": {"HSE06": [-44.9, -58.4, -69.3]}}, {"nucleus": "⁶⁹Ga of atom 30", "neighbours": "O at 1.81, 1.85, 1.88 and 1.94 Å; nearest metal Zn at 2.82 Å", "from_the_defect_Å": 2.52, "in_the_perfect_film": "O at 1.81, 1.85, 1.86 and 1.88 Å; nearest metal Zn at 3.11 Å", "moved_from_there_Å": 0.15, "spin_in_s,_p_and_d": {"r²SCAN": "-0.002 -0.004 -0.001", "LAK": "-0.003 -0.005 -0.001", "HSE06": "-0.003 -0.005 -0.001"}, "isotropic_coupling_MHz": {"HSE06": -46.3}, "principal_values_MHz": {"HSE06": [-44.7, -45.5, -48.7]}}, {"nucleus": "¹¹⁵In of atom 14", "neighbours": "O at 2.06, 2.10, 2.12, 2.27, 2.32 and 2.58 Å; nearest metal Zn at 2.97 Å", "from_the_defect_Å": 3.65, "in_the_perfect_film": "O at 2.06, 2.10, 2.12, 2.28, 2.38 and 2.49 Å; nearest metal Zn at 2.93 Å", "moved_from_there_Å": 0.06, "spin_in_s,_p_and_d": {"r²SCAN": "-0.001 -0.001 0.000", "LAK": "-0.001 -0.001 0.000", "HSE06": "-0.001 -0.001 0.000"}, "isotropic_coupling_MHz": {"HSE06": -13.7}, "principal_values_MHz": {"HSE06": [-13.2, -13.7, -14.1]}}], "ESR_pattern's_standard_deviation_mT": {"whole": {"r²SCAN": 14.1, "LAK": 13.8, "HSE06": 16.2}, "without_the_nucleus_that_adds_most": {"r²SCAN": 2.6, "LAK": 2.8, "HSE06": 2.6}}, "run_times": ["r²SCAN single point with spin, and hyperfine couplings, in VASP (163 atoms): 2,344 s on 16 vCPUs (AMD EPYC).", "LAK single point with spin, and hyperfine couplings, in VASP (163 atoms): 1,993 s on 16 vCPUs (AMD EPYC).", "HSE06 single point with spin, and hyperfine couplings, in VASP (163 atoms): 5,111 s on 32 vCPUs (Intel Xeon)."]}